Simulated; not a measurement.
{"property": "adsorption energy", "adsorbate": "EtOH", "adsorbate_name": "ethanol", "adsorbate_formula": "C2H6O", "surface": "bare monoclinic HfO₂(-111)", "series": ["Adsorption of water and the alcohols, ROH, on bare monoclinic HfO₂(-111), changing the group R", "Adsorption of ethyl compounds, EtX, on bare monoclinic HfO₂(-111), changing the head group X", "Adsorption of EtOH on bare oxides, changing the oxide", "Adsorption of EtOH on bare HfO₂, changing its form and face", "Adsorption of EtOH on monoclinic HfO₂(-111), changing how the surface is ended"], "definition": "The energy of the slab with one adsorbate, less those of the relaxed clean slab and the free adsorbate, so that a negative one means binding. It has no zero-point, thermal or spin–orbit term.", "method": "Plane-wave PAW DFT, with a dipole correction and Gaussian smearing of 0.01 eV, extrapolated to none. r²SCAN+rVV10 relaxed the slabs at a cutoff of 570 eV with the Γ point. rev-vdW-DF2, RPBE-D3, HSE06-D3 and ωB97M-V are self-consistent single points on those structures, at 510 eV (570 for ωB97M-V). D3 is the dftd3 library's, with zero damping for RPBE and Becke–Johnson damping for HSE06. The free adsorbate is in a box, at Γ, relaxed from a conformer that the learned potential OrbMol chose. The DFT code's cutoffs are the middle of a smooth edge, and its single points have its search for lower electronic states. The slab's runs have no spin, and that with the adsorbate was tested for a magnetic state.", "slab": "The slab was cut from the bulk crystal, with 3 trilayers, of which the lowest is held. Its back is bare and relaxed. Its cell has 72 O and 36 Hf, and one adsorbate on one side, which is 0.76 per nm².", "search": "The learned potential PET-MAD with D3 proposed poses from 80 starts and 48 further moves. DFT took a few steps in 10 trials, and went on to relax 4. The search was for the whole molecule, and didn't look for its reactions, whose products may lie much lower. Starts were put in contact, so a barrier may lie between the gas and a structure here.", "known_errors": "Against 25 measured energies of small molecules on bare MgO, TiO₂ and ZnO, r²SCAN+rVV10 passed our check. It missed them by 0.12 eV on average (20% of their mean), always binding too strongly, and changes between like cases by 0.08 eV (23%). The other methods' errors in the energies were 9% in rev-vdW-DF2, 17% in RPBE-D3, 24% in HSE06-D3 and 19% in ωB97M-V. In 76 adsorptions of molecules on silicon and, less often, its oxide and nitride, mostly weak ones, the mean differences from our values corrected to CCSD(T) were 8% (0.05 eV) for r²SCAN+rVV10, 10% for rev-vdW-DF2, 12% for ωB97M-V, 15% for RPBE-D3 and 17% for HSE06-D3. In 70 random cases, two searches that were at least as thorough as this one differed by over 0.05 eV in five (by up to 1.2 eV, or about 50%), and in a sixth only one of them found a minimum with the molecule whole. So a lower structure is missed in a few per cent or more. In 25 cases, 1.3 to 2 times the area moved the energy by 0.02 eV on average (1%), and 0.19 at most. In 27 cases on nine crystalline faces, a slab half as thick again moved it by 0.01 eV on average (1%) and 0.08 at most, but on rutile TiO₂(110) the thickness moved it by up to 0.3 eV (12%).", "adsorption_energy_eV": {"r²SCAN+rVV10": -1.62, "rev-vdW-DF2": -1.42, "RPBE-D3": -1.26, "HSE06-D3": -1.58, "ωB97M-V": -1.61}, "agreement": "The 5 functionals agree on the sign. They span 0.36 eV, or 22% of r²SCAN+rVV10's value.", "log10_of_the_desorption_rate_per_s": {"about": "Only an estimate, which takes the binding energy for the barrier. Its prefactor of 1e16 per second is assumed, and could be off by two or three powers of ten. Each 0.1 eV of error in the energy is about another, and r²SCAN+rVV10 mostly binds too strongly, so the true rate is probably higher, and may lie outside the range. A reaction may come first.", "150 °C": {"r²SCAN+rVV10": -3, "range_over_the_functionals": [-3, 1]}, "300 °C": {"r²SCAN+rVV10": 2, "range_over_the_functionals": [2, 5]}}, "in_r²SCAN+rVV10": {"geometry": {"about": "A bond here is a distance within 0.4 Å of the sum of two covalent radii, or 0.3 Å with H.", "binding": "Its O is bonded to 1 Hf of the surface. It donates 1 hydrogen bond.", "bonds_to_the_surface": {"adsorbate O (which had bonds to 1 C and 1 H) to surface Hf (which had bonds to 6 O)": {"ang": [2.21], "bond_index_ICOBI": [0.43]}}, "hydrogen_bonds_ang": [{"adsorbate O–H···O": 1.46}], "height_of_its_lowest_O_over_the_outermost_O_ang": 0.67, "its_most_changed_bonds_free_and_adsorbed_ang": {"O–H": [[0.96, 1.056]]}, "angles_free_and_adsorbed_deg": {"at its bonded O": [[108.3], [112.5]]}, "largest_move_in_the_slab_but_for_H_ang": {"O": 0.4}, "shortest_distance_to_its_periodic_images_ang": 9.26}, "parts_of_the_energy_eV": {"straining_the_slab": 0.5, "straining_the_adsorbate": 0.24, "joining_the_two_in_those_shapes": -2.36}, "rVV10's_term_within_the_whole_eV": -0.3, "bader_charges_e": {"net_on_the_adsorbate's_atoms": 0.0, "at_its_closest_bonds_before_and_after": {"adsorbate O (which had bonds to 1 C and 1 H)": [-1.11, -1.24], "surface Hf (which had bonds to 6 O)": [2.69, 2.72]}}, "dipole_of_the_free_adsorbate_debye": 1.54, "shift_of_the_vacuum_level_on_adsorption_eV": -0.48, "other_relaxed_structures": [{"binding": "Its O is bonded to 1 Hf of the surface. It donates 1 hydrogen bond.", "closest_bonds": ["adsorbate O (which had bonds to 1 C and 1 H) to surface Hf (which had bonds to 6 O), 2.21 Å"], "energy_from_the_same_zero_eV": -1.59}], "structure": {"about": "In Å, from the slab's nearest atom, with z along the outward normal.", "cell_ang": [[11.87, 0.0, 0.0], [-4.945, 11.033, 0.0], [0.0, 0.0, 30.0]], "adsorbate": ["C 2.22 3.50 2.32", "C 2.00 2.09 1.85", "O 1.20 2.10 0.67", "H 1.28 4.00 2.52", "H 2.76 4.09 1.56", "H 2.83 3.52 3.23", "H 2.96 1.59 1.65", "H 1.47 1.50 2.61", "H 0.70 1.18 0.50"], "nearest_atoms_of_the_slab": ["O 0.00 0.00 0.00", "Hf 1.60 2.89 -1.35", "O -0.42 2.33 -1.34", "O 3.60 2.49 -0.66", "Hf -1.62 0.72 -0.98", "O 2.03 0.91 -1.96", "Hf 1.04 -1.00 -1.47", "O 3.54 6.28 -0.46", "O 0.47 4.67 -1.04", "Hf 4.69 4.38 -0.94", "Hf 4.09 0.46 -1.19", "O 2.88 -1.07 -0.45", "O -0.71 -0.22 -2.48", "O 2.79 4.47 -2.13", "O -2.73 2.60 -0.44", "O 6.22 3.54 -0.02", "Hf -1.54 4.12 -1.22"]}}, "orbital_levels_from_the_vacuum_eV": {"about": "A thin slab's edges differ from a thick crystal's, and may be those of either face. An empty level within 1.2 eV of the vacuum is left out.", "r²SCAN+rVV10": {"clean_slab_over_the_whole_zone": {"highest_filled": -6.84, "lowest_empty": -2.36}, "free_adsorbate": {"highest_filled": -6.51}, "clean_slab_on_the_mesh": {"highest_filled": -6.86, "lowest_empty": -2.3}, "with_the_adsorbate_on_the_mesh": {"highest_filled": -6.39, "lowest_empty": -1.83, "shares_of_those_on_the_adsorbate": [0.0, 0.0]}}, "HSE06": {"clean_slab_over_the_whole_zone": {"highest_filled": -7.52, "lowest_empty": -1.91}, "free_adsorbate": {"highest_filled": -7.46}, "with_the_adsorbate_on_the_mesh": {"highest_filled": -7.07, "lowest_empty": -1.41, "shares_of_those_on_the_adsorbate": [0.0, 0.04]}}}, "runs_below": "They are those on the slab with its adsorbate, and any that ran out of memory. The references' had like inputs, and are left out with their warnings. The first steps were stopped after six on purpose, which the DFT code can call a failure.", "run_times": ["search for poses with the learned potential PET-MAD-S 1.6.0 and D3 (117 atoms): 1,492 s on 16 vCPUs (AMD EPYC).", "r²SCAN+rVV10 first steps from several poses in the DFT code, 3 runs (117 atoms): 387 to 828 s each on 8 vCPUs (AMD EPYC, Intel Xeon).", "r²SCAN+rVV10 relaxation, 4 runs (117 atoms): 78 to 312 s each on 8 vCPUs (AMD EPYC, Intel Xeon).", "run in the DFT code that needed more memory, 2 runs: 278 to 379 s each on 8 vCPUs (AMD EPYC).", "r²SCAN+rVV10 single point, 2 runs (117 atoms): 243 to 296 s each on 16 vCPUs (AMD EPYC).", "rev-vdW-DF2 and RPBE single points (117 atoms): 78 s on 8 vCPUs (AMD EPYC).", "HSE06 single point (117 atoms): 22 s on one H200.", "ωB97M-V single point (117 atoms): 41 s on one H200."]}